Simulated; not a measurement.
{"formula": "BaPdPtAs2", "space_group": "I4/mmm", "property": "band gap", "method": {"name": "HSE06, without phonons or spin–orbit coupling, but for the values that name the coupling", "program": "dft", "known_error": "In our tests HSE06 closed several narrow gaps, of up to 0.3 eV, and an optical one of 0.75 eV. A zero can also be false where the real crystal has a lower symmetry."}, "structure": {"cell": {"a": 4.545, "c": 20.469}, "sites": [["Ba", "4e", 0, 0, 0.1236], ["Pd", "4c", 0, 0.5, 0], ["Pt", "4e", 0, 0, 0.3039], ["As", "4d", 0, 0.5, 0.25], ["As", "4e", 0, 0, 0.4315]], "relaxed_in": "r²SCAN", "starting_structure": "a calculated one, made by putting other elements into a structure from the Materials Project or the Crystallography Open Database and relaxing it with the learned potential PET-OMat"}, "values": {"band_gap_eV": 0.0, "band_gap_with_spin_orbit_eV": 0.0}, "ground_state": {"method": "r²SCAN", "program": "dft", "energy_above_hull_meV_per_atom": 10, "band_gap_eV": 0.0, "band_gap_with_spin_orbit_eV": 0.0, "magnetic_order": "none"}, "notes_on_the_results": {"notes": ["When HSE06 is made self-consistent with spin–orbit coupling, there is still no gap."]}, "run_times": {"this_property": ["HSE06 single point with band energies (10 atoms, 72 k-points, bands at 4 k-points): 52 s on 16 vCPUs (Intel Xeon).", "r²SCAN+SOC single point with band energies (10 atoms, 128 k-points, with a search for the band edges over many further k-points): 27 s on 16 vCPUs (Intel Xeon).", "HSE06+SOC single point with band energies (10 atoms, 72 k-points, bands at 2 k-points): 2.7 min on 32 vCPUs (AMD EPYC).", "Together these used 1.8 vCPU-hours."]}}